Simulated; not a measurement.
{"formula": "Rb2AgPS4", "space_group": "P-1", "property": "phonon spectrum", "method": {"name": "harmonic phonons by finite displacements in r²SCAN+rVV10", "program": "The DFT code for the forces and phonopy 4.13 for the interpolation, with our own scripts for the force constants and sums", "known_error": "In our tests of r²SCAN on insulators without moments, the highest optical frequency at Γ, without any longitudinal shift, was typically 1.3% from the measured one (91 crystals) and the entropy at 298 K 1.2% (62), with nine in ten within about 6 and 4%, but one soft polar mode was 30% too low."}, "notes": ["The force constants are from frozen waves at 8 distinct wavevectors, on a superlattice that is at least 13 Å across.", "The LO–TO splitting is from Born charges and ε∞ found by perturbation theory with r²SCAN.", "The optical frequencies at Γ are without the shift of the longitudinal modes.", "The sums over the modes are given whether or not the crystal survives to each temperature, and leave out anharmonicity and thermal expansion.", "An instability between the calculated wavevectors could be missed, as could a weak one to a uniform strain.", "The Debye temperature is that of a Debye spectrum with the same mean frequency, and can lie far from the usual one, which rests on the sound waves.", "The dispersion's lines are in the reciprocal axes of the conventional cell, and run from Γ up to the wave that doubles the primitive cell. A point with * is interpolated, which is least sure for the lowest branches, and can make a real mode imaginary. At ζ = 0 the longitudinal modes have their shift for that direction.", "Wavevectors q are in the reciprocal axes of the conventional cell.", "The remaining notes are on the crystal's structure and ground state.", "r²SCAN+rVV10 puts Cu's and Ag's filled d levels too high, so such a compound's gap is typically 0.6 to 1.1 eV too narrow, and can close."], "values": {"has_imaginary_modes": false, "highest_frequency_cm-1": 580, "optical_frequencies_at_gamma_cm-1": [30, 37, 43, 44, 53, 54, 55, 57, 63, 67, 70, 72, 79, 90, 97, 97, 98, 109, 116, 117, 118, 125, 133, 140, 146, 166, 169, 211, 213, 244, 248, 263, 265, 280, 283, 296, 299, 411, 413, 508, 509, 524, 534, 553, 574], "highest_longitudinal_frequency_at_gamma_cm-1": 580, "frequencies_at_zone_boundary_cm-1": {"q = (0, 0, 1/2)": [18, 24, 24, 27, 36, 45, 50, 50, 54, 57, 60, 66, 70, 72, 74, 77, 80, 86, 97, 100, 113, 116, 117, 125, 128, 134, 141, 148, 166, 172, 210, 214, 244, 248, 263, 264, 280, 283, 298, 300, 411, 413, 509, 509, 525, 533, 575, 579], "q = (1/2, 1/2, 1/2)": [19, 39, 39, 43, 43, 46, 55, 57, 60, 66, 70, 73, 77, 78, 79, 80, 88, 92, 95, 97, 113, 114, 117, 123, 133, 138, 148, 165, 166, 174, 215, 216, 239, 244, 265, 271, 273, 277, 293, 296, 408, 409, 515, 528, 533, 537, 556, 565], "q = (1/2, 1/2, 0)": [29, 35, 37, 38, 48, 51, 54, 55, 58, 63, 67, 74, 77, 77, 80, 81, 85, 90, 96, 99, 114, 118, 119, 121, 136, 138, 145, 164, 165, 174, 215, 216, 239, 244, 265, 271, 273, 277, 292, 296, 408, 409, 517, 526, 533, 538, 557, 564], "q = (0, 1/2, 0)": [29, 36, 36, 38, 40, 46, 50, 53, 61, 62, 64, 68, 72, 76, 78, 82, 87, 91, 99, 101, 116, 117, 117, 121, 124, 130, 147, 154, 168, 171, 212, 214, 244, 246, 264, 269, 280, 281, 296, 297, 409, 410, 507, 507, 530, 555, 556, 560], "q = (1/2, 0, 1/2)": [30, 32, 36, 41, 41, 43, 46, 47, 49, 51, 63, 66, 68, 74, 82, 85, 93, 94, 99, 99, 105, 117, 118, 121, 131, 132, 146, 156, 164, 173, 214, 215, 239, 244, 264, 265, 274, 280, 296, 299, 411, 411, 516, 522, 524, 550, 564, 570], "q = (1/2, 0, 0)": [30, 34, 35, 37, 40, 43, 43, 51, 57, 57, 63, 68, 70, 71, 80, 86, 90, 92, 94, 97, 111, 116, 117, 119, 134, 134, 142, 156, 163, 175, 214, 216, 239, 244, 264, 266, 275, 279, 296, 299, 411, 411, 517, 522, 527, 540, 568, 570], "q = (0, 1/2, 1/2)": [34, 34, 37, 40, 42, 46, 55, 55, 57, 60, 62, 69, 70, 72, 76, 82, 88, 92, 94, 100, 109, 121, 121, 123, 128, 131, 146, 155, 167, 171, 211, 215, 244, 246, 264, 269, 279, 282, 295, 297, 409, 410, 506, 510, 529, 549, 559, 563]}, "dispersion_cm-1": {"(ζ, 0, 0)": {"ζ = 0": [0, 0, 0, 30, 37, 44, 44, 53, 54, 55, 58, 63, 68, 70, 72, 79, 90, 97, 97, 98, 113, 117, 118, 119, 132, 133, 144, 146, 166, 171, 211, 213, 244, 248, 263, 265, 282, 283, 296, 299, 411, 413, 509, 515, 524, 538, 571, 574], "ζ = 1/4*": [17, 24, 35, 39, 42, 46, 49, 50, 52, 56, 57, 66, 69, 72, 74, 78, 89, 92, 96, 97, 112, 117, 119, 120, 131, 136, 141, 152, 164, 172, 212, 214, 241, 246, 263, 265, 278, 281, 295, 300, 410, 413, 514, 519, 525, 538, 569, 572], "ζ = 1/2": [30, 34, 35, 37, 40, 43, 43, 51, 57, 57, 63, 68, 70, 71, 80, 86, 90, 92, 94, 97, 111, 116, 117, 119, 134, 134, 142, 156, 163, 175, 214, 216, 239, 244, 264, 266, 275, 279, 296, 299, 411, 411, 517, 522, 527, 540, 568, 570]}, "(0, ζ, 0)": {"ζ = 0": [0, 0, 0, 30, 37, 44, 45, 53, 54, 55, 57, 63, 68, 70, 72, 79, 90, 97, 98, 109, 112, 117, 117, 118, 129, 133, 142, 146, 166, 170, 211, 213, 244, 248, 263, 266, 281, 283, 297, 299, 411, 413, 509, 511, 524, 545, 561, 574], "ζ = 1/4*": [19, 23, 31, 38, 41, 46, 47, 55, 57, 61, 62, 66, 67, 72, 72, 80, 86, 94, 95, 110, 113, 116, 118, 120, 127, 132, 144, 151, 166, 170, 212, 214, 244, 247, 263, 267, 280, 282, 296, 298, 410, 411, 508, 509, 527, 548, 560, 568], "ζ = 1/2": [29, 36, 36, 38, 40, 46, 50, 53, 61, 62, 64, 68, 72, 76, 78, 82, 87, 91, 99, 101, 116, 117, 117, 121, 124, 130, 147, 154, 168, 171, 212, 214, 244, 246, 264, 269, 280, 281, 296, 297, 409, 410, 507, 507, 530, 555, 556, 560]}, "(0, 0, ζ)": {"ζ = 0": [0, 0, 0, 30, 37, 44, 44, 54, 54, 55, 57, 63, 67, 71, 72, 79, 90, 97, 97, 98, 112, 117, 118, 123, 130, 133, 143, 146, 166, 172, 211, 213, 244, 248, 263, 265, 281, 283, 299, 300, 411, 413, 509, 510, 524, 535, 574, 579], "ζ = 1/4*": [11, 13, 25, 29, 34, 44, 45, 53, 54, 56, 57, 64, 68, 72, 72, 79, 87, 91, 97, 99, 112, 117, 118, 124, 129, 134, 142, 148, 166, 172, 211, 214, 244, 248, 263, 264, 280, 283, 299, 300, 411, 413, 509, 510, 525, 534, 575, 579], "ζ = 1/2": [18, 24, 24, 27, 36, 45, 50, 50, 54, 57, 60, 66, 70, 72, 74, 77, 80, 86, 97, 100, 113, 116, 117, 125, 128, 134, 141, 148, 166, 172, 210, 214, 244, 248, 263, 264, 280, 283, 298, 300, 411, 413, 509, 509, 525, 533, 575, 579]}}, "density_of_states": {"bin_width_cm-1": 40, "percent_of_modes": [8, 24, 16, 10, 5, 5, 10, 6, 0, 0, 4, 0, 3, 6, 3]}, "mean_frequency_cm-1": 193, "mean_frequency_by_element_cm-1": {"Rb": 72, "Ag": 73, "P": 402, "S": 232}, "debye_temperature_of_the_mean_frequency_K": 370, "widest_gap_cm-1": 107, "branch_groups": [{"branches": 30, "range_cm-1": [0, 175], "kinetic_energy_percent": {"Rb": 40, "S": 36, "Ag": 19}}, {"branches": 2, "range_cm-1": [210, 216], "kinetic_energy_percent": {"S": 92}}, {"branches": 2, "range_cm-1": [239, 248], "kinetic_energy_percent": {"S": 89}}, {"branches": 4, "range_cm-1": [262, 283], "kinetic_energy_percent": {"S": 88}}, {"branches": 2, "range_cm-1": [292, 301], "kinetic_energy_percent": {"S": 90}}, {"branches": 2, "range_cm-1": [408, 413], "kinetic_energy_percent": {"S": 100}}, {"branches": 6, "range_cm-1": [506, 580], "kinetic_energy_percent": {"P": 64, "S": 36}}], "zero_point_energy_meV_per_atom": 35.9, "vibrational_free_energy_meV_per_atom": {"50 K": 35, "100 K": 29, "200 K": 5, "298 K": -28, "600 K": -172, "1000 K": -421}, "vibrational_entropy_J_per_K_mol_atoms": {"50 K": 7.1, "100 K": 15.8, "200 K": 28.3, "298 K": 36.9, "600 K": 53.4, "1000 K": 65.9}, "isochoric_heat_capacity_J_per_K_mol_atoms": {"50 K": 9.8, "100 K": 15.5, "200 K": 20.4, "298 K": 22.5, "600 K": 24.2, "1000 K": 24.7}, "isochoric_specific_heat_at_298_K_J_per_g_K": 0.41, "mean_on_site_force_constant_N_per_m": {"Rb": 31, "Ag": 52, "P": 359, "S": 137}, "rms_displacement_along_one_axis_at_298_K_Å": {"Rb": 0.173, "Ag": 0.175, "P": 0.12, "S": 0.142}, "rms_displacement_along_one_axis_at_0_K_Å": {"Rb": 0.057, "Ag": 0.055, "P": 0.05, "S": 0.06}, "rms_displacement_by_axis_at_298_K_Å": {"Rb": {"a": 0.167, "b": 0.161, "c": 0.182}, "Ag": {"a": 0.177, "b": 0.205, "c": 0.152}, "P": {"a": 0.114, "b": 0.123, "c": 0.121}, "S": {"a": 0.138, "b": 0.15, "c": 0.139}}}, "structure": {"cell": {"a": 6.608, "b": 6.846, "c": 10.895, "alpha": 95.13, "beta": 107.68, "gamma": 111.35}, "sites": [["Rb", "2i", 0.0587, 0.0204, 0.3102], ["Rb", "2i", 0.3487, 0.7309, 0.1023], ["Ag", "2i", 0.2845, 0.5911, 0.4147], ["P", "2i", 0.3668, 0.6441, 0.7338], ["S", "2i", 0.0732, 0.5599, 0.7841], ["S", "2i", 0.3419, 0.3689, 0.6233], ["S", "2i", 0.3439, 0.2305, 0.0989], ["S", "2i", 0.374, 0.8687, 0.62]], "relaxed_in": "r²SCAN+rVV10", "starting_structure": "a calculated one from the Materials Project"}, "ground_state": {"method": "r²SCAN+rVV10", "program": "dft", "energy_above_hull_meV_per_atom": 0, "magnetic_order": "none"}, "notes_on_the_results": {"notes": ["The zone's boundary is listed only where a wave doubles the cell. The softest mode there has 36% of its kinetic energy on Rb, 31% on Ag and 26% on S, and moves the atoms mostly along b."]}, "run_times": {"this_property": ["r²SCAN+rVV10 single point, 217 runs: from 7 s (16 atoms, 48 k-points) to 31 s (32 atoms, 24 k-points) on 16 vCPUs (AMD EPYC), summing to 69 min.", "r²SCAN DFPT permittivity and Born charges with their ground state (16 atoms, 40 k-points, further k-points of its own for the field's response): 38 s on 16 vCPUs (AMD EPYC).", "phonopy, phonon spectrum and thermal properties from given force constants (16 atoms): 5 s on 4 vCPUs (AMD EPYC).", "phonopy, phonon density of states from given force constants (16 atoms): 3 s on 4 vCPUs (AMD EPYC).", "phonopy, phonon dispersion from given force constants (16 atoms): 2 s on 4 vCPUs (AMD EPYC).", "Together these used 19 vCPU-hours."]}}